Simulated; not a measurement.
{"formula": "LaMoAsO", "space_group": "P4/nmm", "property": "surface energy and work function", "of": {"face": "(1 0 2)", "termination": "MoO, with As at 0.45 Å beneath it as cut"}, "method": {"name": "r²SCAN on a slab", "program": "dft", "known_error": "In our r²SCAN tests, work functions were 0.2 eV too low on average and up to 0.7 (37 faces of 16 crystals), and five elements' mean surface energies within 21% of measurement; compounds' are untested."}, "notes": ["The surface stress is rough: in our test on one face of a metal, it went from 0.8 to 1.9 N/m with the mesh and the thickness.", "The cut breaks 8.1 La–As (3.34 Å), 4.1 La–O (2.36 Å), 4.1 Mo–As (2.60 Å) and 4.1 Mo–Mo (2.81 Å) bonds per nm², for the two new faces together.", "The slab is bare and stoichiometric. A learned potential (PET-OMat) chose its cut and starting positions, from which r²SCAN relaxed it. A reconstruction may have been missed, and no other thickness was tried."], "structure": {"origin_choice": 2, "cell": {"a": 3.974, "c": 9.513}, "sites": [["La", "2c", 0.25, 0.25, 0.3666], ["Mo", "2a", 0.75, 0.25, 0], ["As", "2c", 0.25, 0.25, 0.824], ["O", "2b", 0.75, 0.25, 0.5]], "relaxed_in": "r²SCAN", "starting_structure": "a calculated one from the Open Quantum Materials Database", "slab": {"atoms": 32, "thickness_A": 12.2, "surface_cell": {"a": 3.97, "b": 12.4, "gamma": 90.0}}}, "values": {"surface_energy_J_per_m2": 1.12, "work_function_eV": 3.23, "tensile_surface_stress_averaged_over_directions_N_per_m": -0.1, "outer_atoms_move_out_from_slab_middle_A": {"Mo": -0.6, "O": 0.08}}, "ground_state": {"method": "r²SCAN", "program": "dft", "energy_above_hull_meV_per_atom": 0, "magnetic_order": "none"}, "run_times": {"this_property": ["The learned potential PET-OMat, first guess at the structure, which DFT may not use (8 atoms): 7 s on 4 vCPUs (Intel Xeon).", "The learned potential PET-OMat, screening and relaxations of candidate slabs, 3 runs (at most 96 atoms): from 32 s (1 face) to 2.8 min (12 faces) on 16 vCPUs, summing to 3.9 min.", "r²SCAN relaxation in a fixed cell, 3 runs (cell with vacuum): from 24 s (16 atoms, 100 k-points, 5 steps) to 3.1 min (48 atoms, 20 k-points, 7 steps) on 16 vCPUs (AMD EPYC), summing to 4.2 min.", "r²SCAN single point, 4 runs: from 16 s (16 atoms, 196 k-points, cell with vacuum) to 2.0 min (48 atoms, 42 k-points, cell with vacuum) on 16 vCPUs (AMD EPYC), summing to 3.6 min.", "r²SCAN single point, 2 runs (8 atoms): 24 s (1,372 k-points) and 69 s (1,540 k-points) on 4 vCPUs (AMD EPYC).", "Together these used 3.2 vCPU-hours.", "These runs were for 3 cuts of its faces together."]}}